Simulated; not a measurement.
{"formula": "Rb2Se2", "space_group": "P-62m", "property": "point defect", "of": {"defect": "P on Se's site", "site": ["Se", "2e", 0, 0, 0.3045]}, "method": {"name": "HSE06 supercell at one k-point, with the atoms held where r²SCAN+rVV10 left them after a search in PBEsol, and corrected for its size", "program": "VASP 6.6.1, with our DFT code for the band gap and the permittivities, our DFT code for the search for higher spins, and pydefect 0.10.1 for the correction"}, "notes": ["Charges from +1 to −1 were calculated, in a supercell of 48 atoms whose images lie 11.1 Å apart. There, at one mean-value k-point, away from Γ, VASP relaxed 14 defect structures with PBEsol, and then, with r²SCAN+rVV10, the best at each charge that the defect held. A relaxation stops, often at its first step in the second functional, once it is predicted to gain under 4 meV more in the first or 8 meV in the second, and that gain is counted. One that runs out of steps may have up to 50 meV left. The size correction (after Kumagai and Oba) uses a static permittivity of 4.7 to 6.8 by axis. Of two sites it is on the one that is lowest at a charge of −1, by 0.00 eV in PBEsol. Its other charges were started only there, and on another site its levels may differ.", "The remaining notes are on the crystal's structure and ground state.", "A real form can lie above another if it is made at high pressure or temperature. DFT can also misrank two forms, as r²SCAN puts rutile above anatase, and hcp Co above bcc.", "The gap in r²SCAN+rVV10 is typically 20 to 30% too narrow, by our tests."], "caution": "Some of these results are doubtful; see the notes after them.", "structure": {"cell": {"a": 9.272, "c": 6.145}, "sites": [["Rb", "3f", 0.3134, 0, 0], ["Rb", "3g", 0.6479, 0, 0.5], ["Se", "2e", 0, 0, 0.3045], ["Se", "4h", "1/3", "2/3", 0.1969]], "relaxed_in": "r²SCAN+rVV10", "starting_structure": "a calculated one from the Materials Project"}, "values": {"host_band_gap_eV": 1.87, "stable_charges": [1, 0, -1], "transition_levels": [{"charges": "+1/0", "above_valence_band_eV": null, "below_conduction_band_eV": null}, {"charges": "0/-1", "above_valence_band_eV": null, "below_conduction_band_eV": null}]}, "ground_state": {"method": "r²SCAN+rVV10", "program": "our DFT code", "energy_above_hull_meV_per_atom": 14, "magnetic_order": "none"}, "notes_on_the_results": {"notes": ["VASP then ran HSE06 on three of the defect's structures and on the perfect cell, with the atoms held. Those are the states that were stable in r²SCAN or might become so, and the hybrid hasn't tested any other charge. The valence-band top is the perfect cell's highest level, moved by r²SCAN's step from its k-point to the true top, and the gap of 1.9 eV is HSE06's by our DFT code.", "As the Fermi level rises through the gap, the defect's charge goes from +1 to 0, then −1.", "At a charge of −1, it has 2 Se at 2.33 Å, where Se had 1 Se at 2.40 Å, and lies 0.9 Å off the site, and 2 Se atoms have moved 1.2 Å towards the defect's site. At a charge of 0, with one unpaired electron and 75% of the atoms' spin on one P and one Se, it has 2 Se at 2.24 Å, where Se had 1 Se at 2.40 Å, and lies 0.9 Å off the site, and 2 Se atoms have moved 1.3 Å towards the defect's site. At a charge of +1, with two unpaired electrons and 90% of the atoms' spin on one P and one Se, it has 1 Se at 2.17 Å, where Se had 1 Se at 2.40 Å.", "Where a closed shell's last filled and first empty orbitals lay close in energy and were at least partly localised, our DFT code relaxed it in r²SCAN+rVV10 both without spin and as a triplet. For the charge of −1, where they lay 0.26 eV apart, the triplet lies 0.08 eV higher than the closed shell. So the spin at −1 is unsure in r²SCAN+rVV10. Our DFT code then ran HSE06 on both spins, each held at its own structure in r²SCAN+rVV10. In HSE06 the triplet at −1 is 0.26 eV higher than the closed shell. No state with opposed spins and no net moment was sought.", "Each charge's spin was chosen at a k-point that splits degenerate levels, and in PBEsol unless another came close there or a triplet was run as above, so a higher one may be the true one. Only the nearest neighbours are listed, so longer bonds may be left out.", "In r²SCAN another spin lay about as low at a charge of +1. The hybrid wasn't run with that spin, so such a charge may be more stable than it seems here.", "In the study in r²SCAN, the last hole at a charge of +1 is bound hardly more deeply, if at all, than one that traps itself in the perfect crystal, which gains 0.23 eV with its self-interaction avoided. So it may belong or pass to the host, and that charge may not be stable.", "At one or more charges, the potentials at the distant atoms, on which the correction for the supercell's size is aligned, disagree among themselves. So that correction is unusually uncertain there, and the values that it's likeliest to spoil aren't given.", "With two or more holes, this defect may have a lower structure than the search found, since the atoms around it can then bond or move in more ways than were tried. So the values that this is likeliest to change aren't given, and the others are for the structures that were found.", "The remaining notes are on the crystal's structure and ground state.", "The crystal lies 14 meV per atom above another structure of this formula, one built by analogy with a form of RbTe, in space group Pbam."], "on_the_method": {"known_error": "Only two deep acceptors' levels were checked, which were 0.06 and 0.13 eV deeper than measured."}}, "run_times": {"this_property": ["Our DFT code, r²SCAN single point, 2 runs (12 atoms): 17 s (36 k-points) and 27 s (96 k-points) on 4 vCPUs (AMD EPYC).", "Our DFT code, r²SCAN single point with band energies (12 atoms, 36 k-points, bands at 44 k-points): 20 s on 16 vCPUs (AMD EPYC).", "Our DFT code, r²SCAN single point with band energies, 2 runs (12 atoms, 36 k-points): 22 s (bands at 6 k-points) and 25 s (bands at 12 k-points) on 4 vCPUs (AMD EPYC).", "Our DFT code, HSE06 single point with band energies (12 atoms, 45 k-points, bands at 1 k-point): 81 s on 16 vCPUs (AMD EPYC).", "Our DFT code, r²SCAN single point with band energies (12 atoms, 80 k-points, bands at 4 k-points): 17 s on 4 vCPUs (AMD EPYC).", "Our DFT code, r²SCAN DFPT Γ-point phonons, permittivity and Born charges with their ground state (12 atoms, 45 k-points, further k-points of its own for the field's response): 79 s on 16 vCPUs (AMD EPYC).", "pydefect, finite-size charge corrections, 18 runs: 2 to 4 s each on 4 vCPUs, summing to 43 s.", "Our DFT code, r²SCAN+rVV10 relaxation of a supercell's atoms, to compare its spins, 2 runs (48 atoms, 1 k-point): 2.1 min (2 steps) and 28 min (spin-polarised, 15 steps) on 4 vCPUs (Intel Xeon).", "Our DFT code, HSE06 single point of a supercell, to compare its spins, 2 runs (48 atoms, 1 k-point): 3.6 min and 8.7 min (spin-polarised) on 4 vCPUs (Intel Xeon).", "Its runs, timed or not, include those on the perfect crystal, and the semilocal search for the defect's structures."]}}